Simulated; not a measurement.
{"title": "Solution and diffusion of F in amorphous Ta₅₀Si₂₀N₃₀", "host": "amorphous Ta₅₀Si₂₀N₃₀", "guest": "F", "method": "Plane-wave PAW DFT in VASP 6.6.1, as means over periodic cells of 100 to 120 atoms that learned potentials quenched. The learned potential PET-MAD-S 1.6 mapped the guest's sites and hops. r²SCAN chose among them, and relaxed the lowest site and the highest saddle. PBEsol and RPBE are single points on those structures, scaled to their own volumes of the host, and may themselves prefer others. The searches, relaxations and vibrations used 400 eV, the k-point (¼, ¼, ¼), Gaussian smearing of 0.15 eV and, for most elements, cheaper PAW files. The final single points used 500 eV, a shifted 2×2×2 mesh and smearing of 0.1 eV, extrapolated to none, with the files N_GW_new, F_GW_new, Si, Ta_pv. Atoms were moved without spin. r²SCAN's final run was repeated from starting moments for the glass alone, and for another structure if that or a rough test of its own gained over 0.01 eV. The lower counts, and the other methods have no spin. r²SCAN favours moments, so a few μB in a cell needn't mean that the real glass is magnetic. The potential's own forces on the glass alone were subtracted from it, and we added weak springs against the glass's rearrangements, which it puts too low. Sites and tops were ranked by DFT's single points, less the potential's estimate of their further relaxation, and it also chose the steps of DFT's relaxations. The highest saddle was converged on DFT's forces, has a negative curvature along its mode, and was relaxed to both sides. The energies of the other sites and tops are r²SCAN's single points at structures that the potential relaxed, and so are too high, and can lie over the converged saddle. The chain's neighbours and jumps are all the potential's, and its sample of places is spread evenly over the potential's ranking.", "lab_check": "This sort of case hasn't been checked against measurements. For H in metallic glasses, the same calculation mostly gave barriers that were too high, by 30 to 80%, and too low a D.", "known_errors": "Six cells with H, O or F were repeated in r²SCAN in four ways: on a 3×3×3 mesh, at 600 eV with more exact PAW files, relaxed on the final settings, and in a second program (our DFT code). The activation energy of diffusion moved by at most 0.08 eV or 6%, and the solution energy by at most 0.03 eV or 14% for H, and 0.11 eV or 3% for O and F. The search can err by more. A harder map, from another seed, changed neither energy in three cells with H. In six with O or F it left the solution energy alone, and changed the activation energy by −7 to +3%, or once by −13% through a fall of the glass's own. In three with Cl it moved the solution energy by −0.9 to +0.2 eV (up to 70%), and the activation energy by −8 to +39%. Relaxing four more sites in DFT gave a lower total energy in 2 of 12 cells with O or F, by 8 and 24% of the activation energy, perhaps through falls of the glass's own. No other guest had these tests. They came before a further search, with the guest in each host atom's place, which a cell names if it had it. Between the cells of one glass, the activation energy of diffusion has a standard deviation of about 15%. The solution energy's is 0.06 eV for H in alloys and 0.2 eV in nitrides and carbides (of a typical 0.4 eV), 0.2 to 0.3 eV for N, O and F (about 10%), 0.3 to 0.4 eV for B, C and Cl (35 to 50%), and 0.2, 0.45 and 0.7 eV for He, S and Ar (about 20%). Br's is 0.7 eV, as large as its typical value. A smaller difference between two hosts may be chance.", "the_host": {"cells": "3 periodic cells with no surface, chosen from four or five for a low energy and no strong Bragg peak, though so small a cell can be partly ordered or demixed. Learned potentials quenched them from the melt (NEP89, under 1 GPa, at about 9, 30 and 100 K/ps), with springs to keep hot anions from pairing. The learned PET-MAD-S 1.6 annealed each briefly and kept whichever of 750 or more local disturbances, swaps of unlike atoms among them, lowered it, and r²SCAN relaxed it to about zero stress, in our DFT code, which also gave its density and modulus. Such a glass can still settle further, and a deposited film can be more porous, less pure or crystalline.", "atoms_in_a_cell": {"N": 33, "Si": 22, "Ta": 55}, "density_g_cm3": 12.28, "rough_bulk_modulus_GPa": 220.0, "N_within_2.2_Å_of_a_Si_by_cell": [0.1, 0.2, 0.1], "caveat": "So fast a quench may leave Si with fewer N than a real film has."}, "definitions": "The guest is one added, neutral atom in a cell of fixed size. No atom is taken out, so a slow reaction with the film could end lower. Its solution energy is that of the lowest site found, over the glass and one atom's share of F₂ gas, in the same method. The activation energy of permeation is that of the highest saddle on the lowest chain of hops found that repeats without end, in whichever direction is easiest, from the same zero, and can be negative. That of diffusion is the difference of the two. Both are for a dilute guest that has found the lowest site, with no pores, surfaces or other guests, and none of the three includes vibrations. A chain restores the glass once in each period, so any easier way that leaves it changed, as by trading places with its atoms, is missed. Sites at which the potential shows that the glass has had a fall of its own aren't used. Where DFT still finds that the glass's moves at the site or the saddle lower it without the guest, that energy counts from the lower glass. The guest's own damage can hide such a fall, and none is taken out of the total energies of the chain and the other places. Vibrations are the guest's own, harmonic, with the host held, and at the saddle the two highest count. All three can be real there, since the unstable mode also moves the host. A zero-point term is to be added to its energy. D can be off by several orders of magnitude, and by most when cold. It's the chain's mean squared jump times the quantum harmonic rate from the lowest site over the highest saddle, with no tunnelling, no other sites filled and no other saddles. Its mean over the cells is geometric. A partial volume comes from the rise in pressure and the host's rough bulk modulus, and so does the estimated change at a relaxed volume, which isn't included in any value. Neighbours are at most 15% farther than the nearest atom, or 28% once each distance is divided by the sum of the two covalent radii. atoms_near gives the x, y and z from the guest, in Å, of the atoms within 3.4 Å. Charges are Bader's.", "means_over_the_cells": {"solution_energy_eV": {"r²SCAN": -3.43, "PBEsol": -3.17, "RPBE": -2.77}, "activation_energy_of_permeation_eV": {"r²SCAN": -0.92, "PBEsol": -0.64, "RPBE": -0.43}, "activation_energy_of_diffusion_eV": {"r²SCAN": 2.5, "PBEsol": 2.53, "RPBE": 2.34}, "zero-point_terms_eV": {"r²SCAN": {"solution_energy": 0.02, "activation_energy_of_permeation": 0.01, "activation_energy_of_diffusion": -0.01}}, "log10_of_D_in_m²_per_s": {"25 °C": {"r²SCAN": -49.1, "PBEsol": -49.5, "RPBE": -46.3, "spread": 3.2}, "100 °C": {"r²SCAN": -40.6, "PBEsol": -40.9, "RPBE": -38.4, "spread": 2.5}, "400 °C": {"r²SCAN": -25.6, "PBEsol": -25.7, "RPBE": -24.3, "spread": 1.4}}, "log10_of_the_ideal_gas's_pressure_in_bar_that_half_fills_the_lowest_site": {"25 °C": {"r²SCAN": -106.8, "PBEsol": -98.2, "RPBE": -84.6, "spread": 22.2}, "100 °C": {"r²SCAN": -83.7, "PBEsol": -76.7, "RPBE": -65.9, "spread": 17.8}, "400 °C": {"r²SCAN": -42.7, "PBEsol": -38.9, "RPBE": -32.9, "spread": 9.8}}}, "methods_agree_on_the_sign_of": {"solution_energy": true, "activation_energy_of_permeation": true}, "methods'_spread_as_a_%_of_the_activation_energy_of_diffusion": 8, "by_cell": {"cell 1": {"search": "On the potential, 220 starts, 100 shakes of the lower sites and 684 rough paths gave sites at 112 places over 1 Å apart, and 70 saddles. No saddles were found to join 19 of the paths that were refined, which count by their highest points. In its further search for the lowest site, 999 starts had the guest in a host atom's place, and that atom in a hole beside it.", "solution_energy_eV": {"r²SCAN": -3.15, "PBEsol": -3.04, "RPBE": -2.52}, "activation_energy_of_permeation_eV": {"r²SCAN": -0.63, "PBEsol": -0.37, "RPBE": -0.19}, "activation_energy_of_diffusion_eV": {"r²SCAN": 2.52, "PBEsol": 2.67, "RPBE": 2.34}, "r²SCAN": {"lowest_site": {"neighbours_Å": "Ta 2.15, Ta 2.27, Ta 2.28, Ta 2.45", "charge_e": -0.82, "cell's_moment_μB": {"with_the_guest": 0.0, "glass_alone": 0.0}, "wavenumbers_per_cm": "238, 304, 419", "partial_volume_Å³": 6.2, "estimated_change_at_a_relaxed_volume_eV": -0.04, "host's_largest_move_Å": "N 2.75", "without_the_guest": "the glass relaxes to another state, at +0.12 eV on the searches' settings", "atoms_near": "Ta 1.22 1.57 -0.81; Ta 1.73 -1.36 0.52; Ta -1.27 -0.01 -1.89; Ta -0.99 1.68 1.48; N 0.05 -2.52 0.18; N -1.65 -0.20 2.10; N 0.77 0.36 -2.61; N -2.45 1.17 -0.70; N 0.93 2.45 1.08; Ta -1.31 -2.21 1.98; Si 1.13 -0.85 2.95; Ta -3.21 -0.16 0.78; Si 3.19 0.71 0.83"}, "highest_saddle": {"neighbours_Å": "Ta 2.02, Ta 2.27", "charge_e": -0.81, "cell's_moment_μB": {"with_the_guest": 0.0, "glass_alone": 0.0}, "wavenumbers_per_cm": "86, 281, 496", "partial_volume_Å³": 11.6, "estimated_change_at_a_relaxed_volume_eV": -0.11, "host's_largest_move_Å": "N 1.33", "without_the_guest": "the glass relaxes back", "atoms_near": "Ta -0.86 -1.82 0.01; Ta 0.02 2.17 -0.68; N 0.86 0.84 -2.03; N -1.49 1.73 0.60; Si 1.98 0.06 1.51; N 0.80 -1.77 -1.80; Ta -0.07 1.32 2.31; Ta -2.43 0.61 -0.92; N 0.89 -2.50 0.89; Ta 2.37 -0.42 -1.49; Ta 0.50 -1.62 2.85; N -1.33 -2.28 2.04"}, "total_energies_over_the_lowest_site's_on_the_searches'_settings_eV": {"an_even_sample_of_the_places": [["2 N, 4 Ta", 0.92], ["1 Si, 3 Ta", 1.23], ["1 Si, 3 Ta", 1.83], ["1 Si, 2 Ta", 1.65], ["1 Si, 2 Ta", 2.37], ["4 Ta", 2.12], ["1 Si, 1 Ta", 2.23], ["1 Si, 3 Ta", 2.76], ["4 N, 3 Ta", 3.0], ["2 N, 3 Ta", 3.41]], "one_period_of_the_chain": [{"from": "1 Si, 2 Ta", "site_eV": 1.69, "jump_Å": 2.9, "through": "2 Ta", "converged_saddle_eV": 2.67}, {"from": "2 N, 4 Ta", "site_eV": 0.96, "jump_Å": 2.1, "through": "1 Ta", "rough_path's_top_eV": 2.4}, {"from": "1 N, 3 Ta", "site_eV": 2.13, "jump_Å": 0.4, "through": "1 N, 3 Ta", "top_eV": 2.24}, {"from": "3 Ta", "site_eV": 1.93, "jump_Å": 0.5, "through": "1 N, 3 Ta", "top_eV": 1.89}, {"from": "4 Ta", "site_eV": 1.78, "jump_Å": 0.7, "through": "3 N, 5 Ta", "top_eV": 2.3}, {"from": "3 N, 4 Ta", "site_eV": 2.16, "jump_Å": 2.2, "through": "2 N, 4 Ta", "top_eV": 2.51}, {"from": "2 N, 4 Ta", "site_eV": 0.92, "jump_Å": 2.8, "through": "2 Ta", "top_eV": 1.42}, {"from": "1 Si, 2 Ta", "site_eV": 1.12, "jump_Å": 0.0, "through": "1 Si, 2 Ta", "top_eV": 1.21}, {"from": "1 Si, 2 Ta", "site_eV": 1.16, "jump_Å": 1.3, "through": "1 N, 2 Si, 3 Ta", "top_eV": 1.53}, {"from": "1 N, 2 Ta", "site_eV": 1.08, "jump_Å": 0.7, "through": "1 Si, 1 Ta", "top_eV": 1.17}, {"from": "1 Si, 1 Ta", "site_eV": 1.2, "jump_Å": 1.0, "through": "1 Si, 1 Ta", "rough_path's_top_eV": 1.4}, {"from": "1 Si, 1 Ta", "site_eV": 1.4, "jump_Å": 0.9, "through": "1 Si, 1 Ta", "top_eV": 1.39}, {"from": "1 Si, 1 Ta", "site_eV": 0.76, "jump_Å": 0.2, "through": "1 Si, 1 Ta", "top_eV": 1.13}, {"from": "1 Si, 1 Ta", "site_eV": 0.7, "jump_Å": 1.3, "through": "1 Si", "top_eV": 0.71}, {"from": "1 Si, 1 Ta", "site_eV": 0.59, "jump_Å": 1.7, "saddle": "none on the potential"}, {"from": "1 Si, 1 Ta", "site_eV": 1.45, "jump_Å": 0.5, "through": "1 Si, 1 Ta", "top_eV": 1.99}, {"from": "1 Si, 1 Ta", "site_eV": 1.3, "jump_Å": 3.0, "through": "1 Si, 2 Ta", "top_eV": 1.66}, {"from": "1 Si, 2 Ta", "site_eV": 0.39, "jump_Å": 0.4, "through": "1 Si, 2 Ta", "top_eV": 1.17}, {"from": "1 Si, 2 Ta", "site_eV": 1.25, "jump_Å": 1.4, "through": "1 Si, 2 Ta", "rough_path's_top_eV": 1.17}, {"from": "1 Si, 1 Ta", "site_eV": 1.02, "jump_Å": 2.0, "through": "1 Si, 2 Ta", "top_eV": 1.73}, {"from": "1 Si, 2 Ta", "site_eV": 1.62, "jump_Å": 1.5, "through": "1 Si, 2 Ta", "converged_saddle_eV": 2.6}, {"from": "1 Si, 2 Ta", "site_eV": 2.81, "jump_Å": 0.9, "through": "2 Si, 2 Ta", "top_eV": 2.7}, {"from": "1 Si, 2 Ta", "site_eV": 2.5, "jump_Å": 1.2, "through": "1 Si, 3 Ta", "top_eV": 2.44}, {"from": "4 Ta", "site_eV": 2.19, "jump_Å": 0.8, "through": "3 Ta", "top_eV": 2.18}, {"from": "4 Ta", "site_eV": 2.06, "jump_Å": 1.3, "through": "6 Ta", "top_eV": 2.67}, {"from": "5 Ta", "site_eV": 2.2, "jump_Å": 3.7, "through": "2 Ta", "rough_path's_top_eV": 2.65}, {"from": "1 Si, 2 Ta", "site_eV": 1.37, "jump_Å": 0.2, "saddle": "none on the potential"}]}}}, "cell 2": {"search": "On the potential, 220 starts, 100 shakes of the lower sites and 444 rough paths gave sites at 111 places over 1 Å apart, and 42 saddles. No saddles were found to join 8 of the paths that were refined, which count by their highest points. In its further search for the lowest site, 1008 starts had the guest in a host atom's place, and that atom in a hole beside it.", "solution_energy_eV": {"r²SCAN": -3.79, "PBEsol": -3.41, "RPBE": -3.09}, "activation_energy_of_permeation_eV": {"PBEsol": -0.66, "RPBE": -0.37}, "activation_energy_of_diffusion_eV": {"r²SCAN": 2.96, "PBEsol": 2.75, "RPBE": 2.72}, "r²SCAN": {"lowest_site": {"neighbours_Å": "Ta 2.07, Ta 2.63", "charge_e": -0.81, "cell's_moment_μB": {"with_the_guest": 0.0, "glass_alone": 0.0}, "wavenumbers_per_cm": "152, 217, 405", "partial_volume_Å³": 2.6, "estimated_change_at_a_relaxed_volume_eV": -0.02, "host's_largest_move_Å": "N 1.21", "without_the_guest": "the glass relaxes to another state, at -0.23 eV on the searches' settings", "atoms_near": "Ta -1.11 -1.34 -1.13; Si 0.63 -1.85 1.52; Ta 0.22 0.87 2.47; N -2.06 0.63 -1.52; N 2.02 -1.89 0.24; N 2.71 0.57 -0.39; N 0.41 -0.90 -2.65; N -2.42 -1.38 0.64; Ta 2.20 -0.95 -1.60; Ta -2.83 0.60 0.31; N -1.82 0.76 2.27; N 0.35 2.65 1.46; Si 0.65 2.51 -1.64; Ta 2.16 2.35 0.46; Ta 2.99 -0.38 1.51; Ta -0.86 0.69 -3.21"}, "highest_saddle": {"neighbours_Å": "Ta 2.02, Si 2.27, Ta 2.36, Ta 2.50", "charge_e": -0.86, "cell's_moment_μB": {"with_the_guest": 0.0, "glass_alone": 0.0}, "wavenumbers_per_cm": "171i, 250, 453", "partial_volume_Å³": 11.1, "estimated_change_at_a_relaxed_volume_eV": -0.1, "host's_largest_move_Å": "Ta 0.51", "without_the_guest": "the glass relaxes back", "atoms_near": "Ta 0.00 2.01 -0.27; Si -0.91 -0.82 1.91; Ta -2.27 -0.39 -0.49; Ta 1.84 -0.84 1.48; Si 2.27 0.39 -1.17; Si 1.46 -2.07 -0.87; N -0.52 2.03 1.90; Ta 0.13 -0.99 -2.79; Ta -0.94 -2.90 0.01; N -2.06 -0.42 -2.62"}, "total_energies_over_the_lowest_site's_on_the_searches'_settings_eV": {"an_even_sample_of_the_places": [["1 Si, 3 Ta", 1.69], ["1 N, 4 Ta", 2.25], ["4 Ta", 2.73], ["1 Si, 2 Ta", 2.8], ["1 Si, 2 Ta", 2.79], ["1 N, 4 Ta", 2.66], ["3 N, 3 Ta", 3.26], ["3 Ta", 3.45], ["1 Si, 2 Ta", 3.68], ["1 N, 4 Ta", 4.6]], "one_period_of_the_chain": [{"from": "4 Ta", "site_eV": 1.8, "jump_Å": 2.4, "through": "1 Si, 3 Ta", "converged_saddle_eV": 3.23}, {"from": "1 Si, 2 Ta", "site_eV": 2.91, "jump_Å": 0.2, "through": "1 Si, 2 Ta", "top_eV": 2.74}, {"from": "1 Si, 2 Ta", "site_eV": 2.83, "jump_Å": 0.9, "through": "1 Si, 2 Ta", "top_eV": 3.03}, {"from": "3 Ta", "site_eV": 2.82, "jump_Å": 2.3, "through": "3 Ta", "top_eV": 2.72}, {"from": "1 N, 4 Ta", "site_eV": 2.17, "jump_Å": 2.2, "through": "2 Si, 4 Ta", "top_eV": 3.31}, {"from": "2 Si, 1 Ta", "site_eV": 2.9, "jump_Å": 0.9, "through": "1 Si, 1 Ta", "top_eV": 2.94}, {"from": "1 Si, 2 Ta", "site_eV": 3.0, "jump_Å": 1.8, "through": "1 N, 1 Si, 3 Ta", "top_eV": 3.32}, {"from": "1 N, 3 Ta", "site_eV": 1.76, "jump_Å": 2.8, "through": "3 N, 4 Ta", "top_eV": 3.21}, {"from": "3 Ta", "site_eV": 1.63, "jump_Å": 2.8, "through": "1 N, 3 Si, 2 Ta", "top_eV": 2.91}, {"from": "1 Si, 2 Ta", "site_eV": 2.63, "jump_Å": 2.4, "through": "1 Si, 3 Ta", "converged_saddle_eV": 3.13}, {"from": "3 Ta", "site_eV": 2.36, "jump_Å": 0.1, "through": "3 Ta", "top_eV": 2.42}, {"from": "3 Ta", "site_eV": 2.48, "jump_Å": 1.7, "through": "3 Ta", "top_eV": 2.94}, {"from": "1 N, 4 Ta", "site_eV": 1.9, "jump_Å": 0.2, "through": "4 Ta", "top_eV": 1.87}]}}}, "cell 3": {"search": "On the potential, 220 starts, 100 shakes of the lower sites and 172 rough paths gave sites at 96 places over 1 Å apart, and 40 saddles. No saddles were found to join 6 of the paths that were refined, which count by their highest points. In its further search for the lowest site, 1009 starts had the guest in a host atom's place, and that atom in a hole beside it.", "solution_energy_eV": {"r²SCAN": -3.34, "PBEsol": -3.06, "RPBE": -2.69}, "activation_energy_of_permeation_eV": {"r²SCAN": -1.31, "PBEsol": -0.9, "RPBE": -0.74}, "activation_energy_of_diffusion_eV": {"r²SCAN": 2.03, "PBEsol": 2.16, "RPBE": 1.96}, "r²SCAN": {"lowest_site": {"neighbours_Å": "Ta 2.14, Ta 2.17, Ta 2.20", "charge_e": -0.81, "cell's_moment_μB": {"with_the_guest": 0.0, "glass_alone": 0.0}, "wavenumbers_per_cm": "178, 353, 485", "partial_volume_Å³": 7.7, "estimated_change_at_a_relaxed_volume_eV": -0.1, "host's_largest_move_Å": "N 2.29", "without_the_guest": "the glass relaxes to another state, at +0.83 eV on the searches' settings, and with only some of those moves to one at -0.10", "atoms_near": "Ta -0.92 -1.90 0.39; Ta 0.29 2.04 -0.67; Ta 1.72 -1.12 -0.78; N -2.01 -0.46 1.36; N 2.12 0.98 -0.97; N 1.12 -2.11 1.00; N 0.97 2.29 1.18; N -0.31 1.32 -2.57; N 0.17 0.24 2.97; N -1.73 2.49 -0.20; Si -0.48 -2.34 -2.10; Ta -3.21 0.76 0.24; Ta 1.89 -0.74 2.62; Ta -1.64 -0.21 -2.92"}, "highest_saddle": {"neighbours_Å": "Ta 2.11, Ta 2.17, N 2.31, N 2.37, Ta 2.40, Ta 2.48, Ta 2.65", "charge_e": -0.82, "cell's_moment_μB": {"with_the_guest": 0.0, "glass_alone": 0.0}, "wavenumbers_per_cm": "178, 335, 455", "partial_volume_Å³": 12.8, "estimated_change_at_a_relaxed_volume_eV": -0.13, "host's_largest_move_Å": "N 0.60", "without_the_guest": "the glass relaxes back", "atoms_near": "Ta 0.71 -0.26 -1.98; Ta -2.07 -0.52 -0.36; N 2.25 0.41 -0.36; N -0.54 2.29 0.30; Ta 1.27 1.83 0.91; N -1.24 0.31 -2.07; Ta 1.95 -0.95 1.20; Si -1.15 -0.44 2.23; Ta -0.32 -2.54 0.68; N 0.85 1.71 -2.58"}, "total_energies_over_the_lowest_site's_on_the_searches'_settings_eV": {"an_even_sample_of_the_places": [["4 Ta", 0.87], ["1 N, 3 Ta", 1.41], ["3 Ta", 1.64], ["1 Si, 2 Ta", 1.92], ["3 Ta", 2.38], ["1 N, 3 Ta", 2.48], ["1 Si, 3 Ta", 2.44], ["1 Si, 3 Ta", 2.45], ["1 Si, 3 Ta", 2.74], ["1 N, 4 Ta", 2.97]], "one_period_of_the_chain": [{"from": "1 N, 1 Si, 4 Ta", "site_eV": 2.2, "jump_Å": 1.4, "through": "3 N, 4 Ta", "converged_saddle_eV": 2.18}, {"from": "2 N, 3 Ta", "site_eV": 1.7, "jump_Å": 0.1, "through": "2 N, 3 Ta", "top_eV": 2.21}, {"from": "3 N, 3 Ta", "site_eV": 2.09, "jump_Å": 1.9, "through": "3 N, 2 Ta", "top_eV": 2.07}, {"from": "1 N, 4 Ta", "site_eV": 1.68, "jump_Å": 0.5, "through": "4 Ta", "top_eV": 1.66}, {"from": "3 Ta", "site_eV": 0.54, "jump_Å": 0.4, "through": "1 N, 4 Ta", "top_eV": 0.8}, {"from": "1 N, 4 Ta", "site_eV": 0.62, "jump_Å": 2.3, "through": "5 Ta", "rough_path's_top_eV": 1.32}, {"from": "3 Ta", "site_eV": 0.86, "jump_Å": 1.6, "through": "1 N, 3 Ta", "top_eV": 1.5}, {"from": "2 N, 3 Ta", "site_eV": 1.28, "jump_Å": 2.4, "through": "2 Ta", "top_eV": 1.6}, {"from": "3 Ta", "site_eV": 1.57, "jump_Å": 0.9, "through": "3 Ta", "top_eV": 1.77}, {"from": "2 Ta", "site_eV": 0.75, "jump_Å": 2.6, "through": "3 Ta", "top_eV": 1.28}, {"from": "1 N, 4 Ta", "site_eV": 1.35, "jump_Å": 1.8, "through": "3 Ta", "top_eV": 2.28}]}}}}, "doubts": ["Some of these results are doubtful; see the notes after them."], "notes_on_the_results": {"doubts": ["In cell 1, at the lowest site one of the host's N atoms has moved 2.7 Å, to another place. The search can miss lower sites of that sort, and the way to this one wasn't calculated.", "In cell 2, some or all of the glass's moves at the lowest site lead, without the guest, to a state 0.14 eV lower in r²SCAN. That energy counts from the lower glass, and the values that rest on it are unsure by as much.", "In cell 3, some or all of the glass's moves at the lowest site lead, without the guest, to a state 0.16 eV lower in r²SCAN. That energy counts from the lower glass, and the values that rest on it are unsure by as much.", "In cell 3, at the lowest site one of the host's N atoms has moved 2.3 Å, to another place. The search can miss lower sites of that sort, and the way to this one wasn't calculated."]}, "run_times": ["r²SCAN relaxation of the glass alone, in VASP, 3 runs (110 atoms): 394 to 551 s each on 16 vCPUs (AMD EPYC, Intel Xeon).", "a map of the guest's sites and hops on the learned potential PET-MAD-S 1.6, 3 runs (111 atoms): 2,658 to 5,840 s each on 32 vCPUs (AMD EPYC, Intel Xeon).", "r²SCAN single points, relaxations and vibrations at the guest's sites, in VASP, 6 runs (111 atoms): 869 to 2,884 s each on 32 vCPUs (AMD EPYC).", "final r²SCAN single point without spin, in VASP, 15 runs (110 to 111 atoms): 593 to 2,190 s each on 32 vCPUs (AMD EPYC, Intel Xeon).", "final r²SCAN single point with spin, in VASP, 3 runs (110 atoms): 1,264 to 1,967 s each on 32 vCPUs (AMD EPYC, Intel Xeon).", "r²SCAN single points with and without spin, in VASP, 12 runs (110 to 111 atoms): 374 to 1,274 s each on 16 vCPUs (AMD EPYC, Intel Xeon).", "final PBEsol single point without spin, in VASP, 15 runs (110 to 111 atoms): 292 to 481 s each on 32 vCPUs (AMD EPYC, Intel Xeon).", "final RPBE single point without spin, in VASP, 15 runs (110 to 111 atoms): 279 to 647 s each on 32 vCPUs (AMD EPYC, Intel Xeon).", "r²SCAN relaxation of the glass with its guest taken out, in VASP, 15 runs (110 atoms): 382 to 1,396 s each on 16 vCPUs (AMD EPYC, Intel Xeon).", "r²SCAN single points, saddles and vibrations along the guest's chains of hops, in VASP, 3 runs (111 atoms): 3,436 to 16,207 s each on 32 vCPUs (AMD EPYC).", "the guest in the host's atoms' places, on the learned potential PET-MAD-S 1.6, 3 runs (111 atoms): 1,099 to 1,694 s each on 32 vCPUs (Intel Xeon).", "r²SCAN single points of the guest's gas or crystal, in VASP (2 atoms): 250 s on 16 vCPUs (Intel Xeon).", "PBEsol single points of the guest's gas or crystal, in VASP (2 atoms): 228 s on 16 vCPUs (AMD EPYC).", "RPBE single points of the guest's gas or crystal, in VASP (2 atoms): 241 s on 16 vCPUs (AMD EPYC)."]}